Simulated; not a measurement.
{"step": "(CH3)2NNH2* → CH3N(CH2)NH2* + H*", "face": "Ru(0001)", "about": "Part of a network of reactions for the thermal atomic layer deposition of Ru on itself. The slab was cut from the crystal at rev-vdW-DF2's lattice (a = 2.711, c = 4.276 Å), and is 6.4 Å thick, with its lowest 50% of atoms held. In rev-vdW-DF2's tests of this slab with Cl, CO and an adatom, a finer k-mesh than the energies' moved an energy of adsorption by up to 0.01 eV (0.5%), a wider cell (where the site was the same) by 0.01 eV (0.6%), and more held layers by 0.07 eV (3.3%), where the percentages are of those energies' mean size.", "method": "Plane-wave PAW DFT in our DFT code. rev-vdW-DF2 made the structures and vibrations, from starts that learned potentials proposed, and r²SCAN+rVV10, optB88-vdW and RPBE are single points on those structures. optB88-vdW is close kin to rev-vdW-DF2, so their agreement shows little, and RPBE has no dispersion, so it binds large fragments too weakly. A star marks what is adsorbed. Each fragment is alone in its cell on a clean face, where a film that grows is crowded and rough. Energies are electronic, with no zero-point energy unless they say so. The slab is Ru64, with its lowest 32 atoms held, in a cell of 1.02 nm² by 25 Å, with a dipole correction. Its k-mesh is 2×2 shifted for structures and 3×3 shifted for energies, which are extrapolated from a Gaussian smearing of 0.2 eV. Each energy had a search for lower electronic states. rev-vdW-DF2's also tested for a magnet, and the other methods have spin only where it found one. Wavenumbers are with the slab held still, so by the reduced mass the stretch of a bond to one of its atoms is too low, by up to about half where that atom is much the lighter. Reactants and products are each at their lowest found, and apart, from runs that aren't among those timed here. Free molecules and solids were relaxed in rev-vdW-DF2 too, in cells and meshes of their own, and each method has one cutoff for them and the slab. Atoms count as bonded within 1.22 times the sum of their covalent radii plus 0.1 Å, and hollows of different stacking aren't told apart.", "search": "The learned potential PET-MAD began 18 scans and 40 guesses with the bonds half made, and refined the lowest, which it also tried at 24 other places. Another learned potential climbed from 32 copies of the lowest tops. DFT tried 2 of the lowest paths, and a lower one may exist. Moves between sites and conformers are taken to be faster than the step. One calculator jumped between all these structures, which is the likely cause of any warning on its trajectory's energy.", "known_errors": ["Against 15 barriers of small molecules on Ru, Rh, Ir and NiAl, derived from measurements (three are those of functionals that match molecular beams, one of them RPBE), the mean absolute error was 0.41 eV (46% of the mean size) in rev-vdW-DF2, 0.50 (55%) in r²SCAN+rVV10, 0.35 (39%) in optB88-vdW and 0.16 (18%) in RPBE. On average rev-vdW-DF2 put the 7 from the gas 0.56 eV (77%) too low, the 5 splittings on the surface 0.29 eV (31%) too low and the 3 recombinations 0.28 eV (22%) too high. In rev-vdW-DF2, 29 differences between them of over 0.2 eV (0.87 on average) were 58% off, and 86% had the right sign. So rev-vdW-DF2 missed our pass mark (0.2 eV and 25%, with differences under 50% off and 85% right in sign). RPBE met it. Trends between faces are barely tested. No measured case had a halogen, a precursor or a large ligand, or was on Mo or a silicide.", "A random 162 steps were searched again on PET-MAD alone, about three times as hard and from another seed. In rev-vdW-DF2 its top was over 0.1 eV lower (about 14% of a typical barrier) in 24, and that much higher in 11. Only 10 of the lower ones were converged saddles that lead to the products, and those were at most 0.5 eV lower.", "As a test of the program alone, VASP made r²SCAN+rVV10 single points on the same structures for 1099 steps of smaller fragments without spin. Its barriers differed from our DFT code's by a mean 0.004 eV (0.6% of their mean size), and by at most 0.03."], "outcome": "The top is a saddle that was converged on DFT's forces, with a negative curvature along its mode. DFT relaxations from its two sides gave the structures before and after it. Those could stop at 0.05 eV/Å, so either may be a shelf and no true minimum.", "top_above_the_reactants_eV": {"rev-vdW-DF2": 0.55, "r²SCAN+rVV10": 0.54, "optB88-vdW": 0.66, "RPBE": 0.7, "range": "0.16 eV, 26% of their mean size (0.12 eV without RPBE)"}, "top_above_the_free_molecule_eV": {"rev-vdW-DF2": -1.26, "r²SCAN+rVV10": -1.52, "optB88-vdW": -1.15, "RPBE": 0.21, "range": "1.73 eV, 167% of their mean size (0.37 eV without RPBE)", "signs": "differ, but only by RPBE's"}, "reaction_energy_eV": {"rev-vdW-DF2": -0.5, "r²SCAN+rVV10": -0.57, "optB88-vdW": -0.39, "RPBE": -0.31, "range": "0.26 eV, 59% of their mean size (0.18 eV without RPBE)", "signs": "agree"}, "rates": {"about": "By transition-state theory, at kT/h over the highest in free energy of the top and the two sides, with no tunnelling, diffusion or count of equivalent paths. Where two fragments meet, a constant is per site, and is to be multiplied by both coverages. The adsorbate's atoms vibrate harmonically on a rigid slab, with imaginary modes and those under 50 cm⁻¹ raised to that, which understates the entropy of what is loosely bound.", "°C": [200, 300, 400], "forward": {"rev-vdW-DF2_zero_point_change_to_the_top_eV": -0.16, "rev-vdW-DF2_prefactor_over_the_top_at_300_°C_per_s": "2.1e+12", "log10_rate_constant_per_s": {"rev-vdW-DF2": [8.1, 8.9, 9.5], "r²SCAN+rVV10": [8.2, 9.0, 9.5], "optB88-vdW": [7.0, 7.9, 8.6], "RPBE": [6.5, 7.6, 8.3], "range": [1.7, 1.4, 1.2], "range_without_RPBE": [1.2, 1.1, 0.9]}}, "backward": {"rev-vdW-DF2_zero_point_change_to_the_top_eV": -0.01, "rev-vdW-DF2_prefactor_over_the_top_at_300_°C_per_s": "1.2e+13", "log10_rate_constant_per_s": {"rev-vdW-DF2": [1.9, 3.9, 5.3], "r²SCAN+rVV10": [1.2, 3.3, 4.8], "optB88-vdW": [1.9, 3.9, 5.3], "RPBE": [2.4, 4.3, 5.6], "range": [1.2, 1.0, 0.8], "range_without_RPBE": [0.7, 0.6, 0.5]}}, "from_the_gas": {"about": "Of an ideal gas that is trapped at every collision, and then either leaves or takes this step, on 15 sites a nm².", "collisions_per_site_and_s_at_10_Pa": [10000.0, 9500.0, 8700.0], "log10_chance_per_collision": {"rev-vdW-DF2": [0.0, 0.0, 0.0], "r²SCAN+rVV10": [0.0, 0.0, 0.0], "optB88-vdW": [0.0, 0.0, 0.0], "RPBE": [-7.0, -6.6, -6.3], "range": [7.0, 6.6, 6.3], "range_without_RPBE": [0.0, 0.0, 0.0]}}}, "in_rev-vdW-DF2": {"apart": {"(CH3)2NNH2*": "N to 1 Ru (×2)", "CH3N(CH2)NH2*": "C to 1 Ru; N to 1 Ru (×2)", "H*": "H to 3 Ru"}, "along_the_path": {"before": {"eV_against_the_top_on_the_structures_mesh": -0.57, "parting_C1–H4_Å": 1.1, "bonded": "N to 1 Ru (×2)"}, "top": {"eV_against_the_top_on_the_structures_mesh": 0.0, "parting_C1–H4_Å": 1.45, "bonded": "C to 1 Ru; H to 1 Ru; N to 1 Ru (×2)"}, "after": {"eV_against_the_top_on_the_structures_mesh": -0.96, "parting_C1–H4_Å": 2.74, "bonded": "C to 1 Ru; H to 3 Ru; N to 1 Ru (×2)"}}, "at_the_top": {"bonds_to_the_slab_Å": {"C1–Ru(s)": [2.27], "H4–Ru(s)": [1.67], "N5–Ru(s)": [2.26], "N10–Ru(s)": [2.19]}, "own_bonds_Å": {"C1–N5": 1.48, "N5–C6": 1.48, "N5–N10": 1.47}, "bader_charge_e": 0.02, "bader_charges_e": {"C1": 0.14, "N5": -0.64, "C6": 0.28, "N10": -0.68}, "work_function_eV": {"clean": 5.3, "with_it": 3.73}, "d_band_centre_of_the_bonded_atoms_when_clean_eV": -1.46, "largest_move_of_a_slab_atom_Å": 0.07, "wavenumbers_cm-1": "942i 113 129 132 213 265 297 322 343 445 494 571 597 774 786 919 1002 1040 1099 1119 1185 1197 1273 1381 1403 1420 1436 1545 1889 2830 2901 2985 3006 3039 3206 3300", "structure_Å": "C1 0.00 0.00 2.24; H2 0.57 0.23 3.17; H3 -0.98 0.48 2.34; H4 1.12 0.63 1.57; N5 -0.18 -1.47 2.15; C6 -0.95 -2.01 3.29; H7 -1.96 -1.58 3.25; H8 -1.03 -3.10 3.18; H9 -0.47 -1.75 4.25; N10 1.17 -2.03 2.11; H11 1.77 -1.59 2.83; H12 1.10 -3.04 2.31; Ru(s) 0.40 0.50 0.07; Ru(s) -0.91 -1.85 0.05; Ru(s) 1.79 -1.89 0.02"}}, "notes": ["No barrier was sought between the gas and its adsorbed state."], "run_times": ["a search for a fragment's poses with the learned potential PET-MAD (76 atoms): 376 s on 16 vCPUs (AMD EPYC).", "a search for a step's saddles with the learned potential PET-MAD (76 atoms): 800 s on 16 vCPUs (AMD EPYC).", "rev-vdW-DF2 search for a saddle and its ends in our DFT code, with the learned potential PET-MAD choosing the steps (76 atoms): 840 s on 16 vCPUs (AMD EPYC).", "rev-vdW-DF2 relaxation of a slab in our DFT code (64 atoms): 29 s on 16 vCPUs (AMD EPYC).", "rev-vdW-DF2 single point on a slab in our DFT code, with a search for lower electronic states, 3 runs (64 to 76 atoms): 18 to 319 s each on 16 vCPUs (AMD EPYC).", "r²SCAN+rVV10 single point on a slab in our DFT code, with a search for lower electronic states, 2 runs (64 to 76 atoms): 115 to 187 s each on 16 vCPUs (AMD EPYC).", "optB88-vdW single point on a slab in our DFT code, with a search for lower electronic states, 2 runs (64 to 76 atoms): 35 to 72 s each on 16 vCPUs (AMD EPYC).", "RPBE single point on a slab in our DFT code, with a search for lower electronic states, 2 runs (64 to 76 atoms): 31 to 51 s each on 16 vCPUs (AMD EPYC).", "searches for saddles and their ends with a learned potential, and not DFT (76 atoms): 21 s on one shared H100.", "rev-vdW-DF2 force constants of an adsorbate by finite differences in our DFT code, 2 runs (76 atoms): 562 to 702 s each on 16 vCPUs (AMD EPYC)."]}